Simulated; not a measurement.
{"formula": "Nb2MnSi3", "space_group": "P6_3/mmc", "property": "orbital make-up of the electronic states", "method": {"name": "r²SCAN, with Löwdin's projections of the states", "program": "our DFT code", "known_error": "In our tests on 61 crystals, our DFT code and VASP agreed within 0.05 eV on a centre and 1 point on a share nine times in ten, but another choice of orbitals often changes a share by 10 to 60% of itself, and typically moves a centre by 0.1 eV, or by 0.3 for an early metal's d and 0.7 for a metal's p."}, "notes": ["Our DFT code projects the states on free atoms' orbitals, made orthogonal by Löwdin's method, and our own script averages over energy, so counts and shares are approximate.", "A shell's centre is the mean energy of the middle 80% of its filled states, over all its element's atoms, and its marks are the means around their 10% and 90% points. Its count includes its share of the bonds, so a formally empty shell has one too.", "Energies are from the Fermi level, and states are counted down to −12 eV, or −17 for Nb 4d and Si 3p. A shell may have gaps between its marks, so its centre is a mean and needn't be a level. Weight in a distant band can pull a mark far out, and the centre too.", "Densities of states are of both spins, and are converged to about 5%, except beside narrow peaks and in dips. Those at the Fermi level are averaged over about 0.1 eV, so beside a steep edge they take in its tail.", "The rest of the states lies in shells that aren't named, such as most elements' outer s, or in no orbital, as between the atoms. Most metals' empty p shells aren't projected on, so their neighbours' counts and shares take in part of that weight.", "The remaining notes are on the crystal's structure and ground state.", "r²SCAN can give a metal moments that are too large, or that the real one lacks, and can choose the wrong order."], "values": {"filled_shells": {"Nb 4d": {"electrons_per_atom": 4.4, "centre_eV": -2.76, "lower_mark_eV": -6.8, "upper_mark_eV": -0.7}, "Mn 3d": {"electrons_per_atom": 6.1, "centre_eV": -2.03, "lower_mark_eV": -4.6, "upper_mark_eV": -0.6}, "Si 3p": {"electrons_per_atom": 2.8, "centre_eV": -5.15, "lower_mark_eV": -10.0, "upper_mark_eV": -2.0}}, "states_at_the_fermi_level_per_eV_per_atom": 0.34, "mean_states_per_eV_per_atom_in_ranges_from_the_fermi_level": {"−1.5 to 0 eV": 0.67, "−0.3 to 0 eV": 0.33, "0 to 0.3 eV": 0.42, "0 to 1.5 eV": 0.45}, "shares_at_the_fermi_level_percent": {"Nb 4d": 42, "Mn 3d": 39, "Si 3p": 11, "the rest": 8}, "states_at_the_fermi_level_per_eV_per_atom_of_its_element": {"Nb 4d": 0.42, "Mn 3d": 0.79, "Si 3p": 0.073}}, "structure": {"cell": {"a": 4.943, "c": 7.592}, "sites": [["Nb", "4f", "1/3", "2/3", 0.0686], ["Mn", "2a", 0, 0, 0], ["Si", "6h", 0.8322, 0.6644, 0.25]], "relaxed_in": "r²SCAN", "starting_structure": "a calculated one from the Open Quantum Materials Database"}, "ground_state": {"method": "r²SCAN", "program": "our DFT code", "energy_above_hull_meV_per_atom": 58, "magnetic_order": "ferromagnetic"}, "notes_on_the_results": {"notes": ["Within 1.5 eV of the Fermi level the density of states, per eV and atom and averaged over about 0.1 eV, is highest (1.03) at the lower end of that range. Within 1.5 eV of the Fermi level it is lowest (0.26) at +0.70 eV."]}, "run_times": {"this_property": ["Our DFT code, r²SCAN single point with density of states (12 atoms, 320 k-points, 2,025-point k-mesh for the density of states, spin-polarised): 32 s on 16 vCPUs (AMD EPYC)."]}}